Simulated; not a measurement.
{"formula": "Mg6PdZn", "space_group": "I4/mmm", "property": "relaxed structure and formation energy", "method": {"name": "r²SCAN", "program": "dft", "known_error": "On alloys and other crystals with few anions or none in our tests, it missed measured formation enthalpies by 0.05 eV per atom and volumes by 1.5% on average. Its competing phases and elements may have used any of our builds. Put on one zero, their energies agreed within 0.13 meV per atom in nine of ten, but about one magnetic run in fifty ended in another state."}, "notes": ["A learned potential took the relaxation's first steps, and DFT finished it. No distortion of lower symmetry was looked for, except any that an order of spins or orbitals brings, so the crystal may be unstable against one.", "The hull is built from a list of measured and predicted phases of these elements, in the same method. Most of those were relaxed by a learned potential and then loosely by DFT, which in a few left the potential's cell as it was.", "In our tests the cohesive energies of 22 transition metals missed by 0.4 eV per atom on average, and a compound carries its elements' errors in proportion.", "The states at the Fermi level are averaged over about 0.1 eV.", "A label such as Mg1 counts that element's sites, in the structure's order.", "The formation energy is relative to hcp Mg, fcc Pd (ferromagnetic in r²SCAN, unlike the real metal; the moments lower that metal by about 10 meV per Pd atom) and hcp Zn.", "Our list of phases has no other structure of this formula, so none was compared."], "structure": {"cell": {"a": 4.605, "c": 14.546}, "sites": [["Mg", "4e", 0, 0, 0.2474], ["Mg", "8g", 0, 0.5, 0.1057], ["Pd", "2a", 0, 0, 0], ["Zn", "2b", 0, 0, 0.5]], "relaxed_in": "r²SCAN", "before_relaxation": {"source": "a calculated one from the Alexandria database", "space_group": "I4/mmm", "cell": {"a": 4.686, "c": 14.281}, "sites": [["Mg", "4e", 0, 0, 0.247], ["Mg", "8g", 0, 0.5, 0.1069], ["Pd", "2a", 0, 0, 0], ["Zn", "2b", 0, 0, 0.5]]}}, "values": {"formation_energy_eV_per_atom": -0.212, "energy_above_hull_meV_per_atom": 36, "cohesive_energy_eV_per_atom": 2.19, "band_gap_eV": 0.0, "states_at_fermi_level_per_eV_per_atom": 0.31, "unenhanced_sommerfeld_coefficient_mJ_per_K2_per_mol_of_atoms": 0.73, "density_g_per_cm3": 3.42, "volume_Å3_per_atom": 19.28, "magnetic_order": "none", "dimensions_of_bonding": 3, "is_polar": false, "nearest_neighbours_Å": {"Mg–Pd": 2.77, "Mg–Zn": 2.77, "Mg–Mg": 3.07}, "neighbours": {"Mg1": "12 Mg (4 at 3.09, 4 at 3.14 and 4 at 3.26 Å)", "Mg2": "2 Pd at 2.77 Å, 2 Zn at 2.77 Å and 9 Mg at 3.07 to 3.26 Å", "Pd": "8 Mg at 2.77 Å [cube]", "Zn": "8 Mg at 2.77 Å [cube]"}, "shortest_distances_of_other_pairs_Å": {"Pd–Zn": 3.26}, "lowest_mixture_of_other_formulas": [{"formula": "Mg4PdZn", "space_group": "I422", "share_of_atoms": 0.75, "formation_energy_eV_per_atom": -0.331, "structure_is_from": "Alexandria"}, {"formula": "Mg", "share_of_atoms": 0.25}], "energy_above_that_mixture_meV_per_atom": 36}, "notes_on_the_results": {"notes": ["No moments survive from a start with parallel spins."]}, "run_times": {"relaxation_and_ground_state": ["The learned potential PET-MAD, first guess at the structure, which DFT may not use (8 atoms): 16 s on 4 vCPUs (AMD EPYC).", "r²SCAN single point, 4 runs (8 atoms): from 6 s (243 k-points, light settings) to 10 s (243 k-points, spin-polarised, light settings) on 4 vCPUs (AMD EPYC), summing to 35 s.", "r²SCAN relaxation (8 atoms, 243 k-points, 5 steps): 13 s on 4 vCPUs (AMD EPYC).", "r²SCAN relaxation (8 atoms, 576 k-points, 5 steps): 11 s on 16 vCPUs (AMD EPYC).", "r²SCAN single point with band energies (8 atoms, 288 k-points, bands at 153 k-points): 13 s on 4 vCPUs (AMD EPYC).", "Together these used 8.1 vCPU-minutes."]}}